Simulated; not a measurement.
{"material": "amorphous Hf₇₇Al₁₂Ti₁₁ oxide", "nominal_atomic_percent": {"Al": 4.08, "Hf": 26.19, "O": 65.99, "Ti": 3.74}, "how_its_cells_were_made": "The learned potential PET-MAD-S 1.6 cooled 6 melts of about 100 atoms (starting temperature 4100 to 4500 K) at 91 to 99 K/ps, with its pressure corrected to DFT's, to 45% of their starting temperature, and then to 300 K in a few ps. VASP, in r²SCAN+rVV10 without spin, then relaxed each glass's atoms and volume at 0 K. Springs kept the hot anions from pairing. So fast a quench leaves more disorder than a real glass has, and the composition may really crystallise or unmix.", "cells": 6, "density": {"method": "The volume that VASP's r²SCAN+rVV10 gave after the learned potential's quench.", "known_error": "It was 4% from the measured density (root mean square) in 45 oxide glasses and dense films.", "g_per_cm3": 8.3}, "thermal_conductivity": {"method": "Calculated by the harmonic theory of Allen and Feldman, in r²SCAN+rVV10 without spin, by our plane-wave PAW DFT code. That relaxed each cell's atoms again at its volume, to 0.003 eV/Å, and found its force constants by perturbation theory, at 500 eV and Γ. They were interpolated to 4×4×4 wavevectors, with the long-ranged forces of the Born charges. A mode's diffusivity sums its couplings to the others by the heat flux, and we gave that sum's delta function a Gaussian's standard deviation of 1.2 meV, which is four spacings of the lower half of the modes. The modes have Bose–Einstein statistics, and the structure is frozen at every temperature. Anharmonicity, the long free paths of sound waves, any electrons' heat and a film's interfaces are left out.", "known_error": "It usually reads low, and it failed its check on films. For about 55 bulk oxide glasses at room temperature, it gave a median 0.8 of the measured value, and 0.65 to 1.1 for eight in ten. About a quarter of those were measured as diffusivities, which we multiplied by our own heat capacities. For 19 oxide and nitride films the median was 0.8 too, but that range was 0.5 to 1.6, and it predicted the changes between one laboratory's films no better than assuming none. In–Zn and In–Ga–Zn oxides read 0.45 to 0.75, and no oxide of Hf or Zr could be checked. Other temperatures are nearly unchecked, and the cold values can be much lower still, as Si₃N₄'s was at 100 K.", "numerical_tests": "In tests on three to fourteen oxide cells each, other k-points, a higher cutoff or HSE06 moved the value at 300 K by under 2%. Twice the atoms moved Al₂O₃'s by 2%, and SiO₂'s by −1 ± 8%. VASP's force constants, with our own sum, agreed within 3% in two cells.", "cautions": ["Some of these results are doubtful; see the notes after them."], "at_300_k_w_per_m_k": 0.851, "its_standard_error_over_the_cells": 0.01, "by_cell_at_300_k_w_per_m_k": {"1": 0.821, "2": 0.849, "3": 0.841, "4": 0.845, "5": 0.899, "6": 0.849}, "thermal_diffusivity_at_300_k_mm2_per_s": 0.333, "by_temperature_w_per_m_k": {"100 K": 0.395, "150 K": 0.558, "200 K": 0.686, "250 K": 0.781, "300 K": 0.851, "400 K": 0.939, "500 K": 0.989, "600 K": 1.02}, "notes_on_the_results": {"cautions": ["In cell 2, the Bragg reflections are near or over our limit for a glass, so there may be some crystalline order."]}}, "minimum_thermal_conductivity": {"method": "Cahill and Pohl's formula, for comparison, with the speeds of sound from Voigt's averages of VASP's r²SCAN+rVV10 elastic constants. For those a learned potential proposed how the ions follow a strain.", "known_error": "For about 75 oxides and nitrides, the value at 300 K was a median 1.0 times the measured one, and 0.7 to 1.6 for eight in ten. Such cells' Young's moduli average about a fifth under the measured ones, so the speeds are probably a tenth low.", "longitudinal_and_transverse_speeds_km_per_s": [4.92, 2.57], "at_300_k_w_per_m_k": 0.95, "at_high_temperature_w_per_m_k": 1.1}, "thermodynamics": {"method": "Our harmonic sums over the same r²SCAN+rVV10 modes of our DFT code, at constant volume.", "known_error": "They weren't checked against measurements. They leave out anharmonicity, expansion, the glass transition and the configurational entropy.", "heat_capacity_j_per_g_k": {"100 K": 0.124, "150 K": 0.188, "200 K": 0.239, "250 K": 0.278, "300 K": 0.307, "400 K": 0.345, "500 K": 0.367, "600 K": 0.38}, "vibrational_entropy_at_300_k_j_per_k_and_mole_of_atoms": 19.3, "zero_point_energy_mev_per_atom": 70.9}, "vibrations": {"method": "Our sums over the same harmonic r²SCAN+rVV10 modes and Allen–Feldman diffusivities of our DFT code, with the cells pooled. A participation ratio is 1 where all atoms share a mode's energy equally.", "known_error": "They weren't checked against measurements. In four cells of various glasses, VASP's wavenumbers agreed within about 5 cm⁻¹ (root mean square). So small a cell describes the lowest band poorly, and overstates a localised mode's participation ratio.", "columns": ["per cent of the modes", "their mean diffusivity in mm²/s", "per cent of the conductivity at 300 K", "their mean participation ratio at Γ", "per cent of the infrared intensity at Γ, by the Born charges of every cell"], "by_wavenumber_per_cm": {"0 to 50": [1.6, 0.823, 5.3, 0.16, 0.1], "50 to 100": [7.6, 0.459, 13.9, 0.22, 0.7], "100 to 150": [9.4, 0.375, 13.9, 0.25, 1.2], "150 to 200": [8.4, 0.328, 10.5, 0.32, 3.0], "200 to 250": [7.6, 0.272, 7.6, 0.37, 6.4], "250 to 300": [7.0, 0.284, 7.0, 0.37, 8.9], "300 to 350": [6.7, 0.307, 6.8, 0.37, 12.5], "350 to 400": [6.8, 0.304, 6.5, 0.36, 9.9], "400 to 450": [7.1, 0.31, 6.4, 0.36, 13.4], "450 to 500": [7.2, 0.306, 5.9, 0.32, 10.8], "500 to 550": [6.7, 0.283, 4.7, 0.32, 8.4], "550 to 600": [5.3, 0.299, 3.5, 0.3, 6.4], "600 to 650": [4.5, 0.303, 2.8, 0.27, 5.5], "650 to 700": [3.5, 0.313, 2.0, 0.28, 3.7], "700 to 750": [3.5, 0.305, 1.7, 0.25, 2.6], "750 to 800": [3.1, 0.221, 1.0, 0.18, 2.3], "800 to 850": [2.2, 0.169, 0.5, 0.12, 1.6], "850 to 900": [0.9, 0.091, 0.1, 0.06, 1.0], "900 to 950": [0.7, 0.094, 0.1, 0.03, 1.2], "1000 to 1050": [0.1, 0.109, 0.0, 0.02, 0.2]}}, "dielectric_response": {"method": "Perturbation theory in r²SCAN+rVV10 by our DFT code, on a shifted 2×2×2 mesh, with the ions' part from the harmonic modes at Γ. One soft mode can dominate that part in a cell, so these are medians over every cell.", "known_error": "These weren't themselves checked against measurements. In 356 oxide cells both constants were a median 2% above those of a method in VASP, whose static constant erred by about 25% against measured oxides. That one was 1.6 to 1.8 times too high for five of nine films with much La or Zr, and only 0.4 to 0.6 of the four highest measured constants, those of Nb₂O₅, SrTa₂O₆, LaLuO₃ and a bismuth borate.", "electronic_dielectric_constant": 4.35, "static_dielectric_constant": 19.0, "mean_born_charges_e": {"Al": 3.04, "Hf": 5.01, "O": -2.44, "Ti": 4.65}}, "run_times": ["r²SCAN+rVV10 relaxation, perturbation theory with a field and Allen–Feldman sums in our DFT code, 6 runs (97 to 100 atoms): 740 to 910 s each on 16 vCPUs (AMD EPYC)."]}